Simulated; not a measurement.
{"formula": "C11H10N2O2", "space_group": "Cc", "property": "electric field gradients and quadrupole couplings", "method": {"name": "r²SCAN+rVV10", "program": "dft", "known_error": "In our tests on 74 crystals, 83 quadrupole couplings of various elements lay typically 10% from the measured ones, and within 25% four times in five, though small ones can be far off."}, "notes": ["The gradients are for atoms at rest. Vzz is the tensor's principal value of largest size. A coupling is the size of eQVzz/h, for the isotope's tabulated quadrupole moment Q (Stone, IAEA, INDC(NDS)-0833, 2021). A site's number counts its element's sites in the structure's order.", "Our tests had no ²H, and no ¹⁴N in a molecule. Where water or a CH₃, NH₃ or NH₄ group turns, a measured coupling is an average, and can be far smaller.", "The remaining notes are on the crystal's structure and ground state.", "In a crystal of molecules, the gap in r²SCAN+rVV10 was typically 35 to 45% narrower than by G₀W₀ in our tests."], "values": {"sites": {"C1": {"Vzz_1e21_V_per_m2": -2.39, "asymmetry": 0.32}, "C2": {"Vzz_1e21_V_per_m2": 4.85, "asymmetry": 0.07}, "C3": {"Vzz_1e21_V_per_m2": 2.44, "asymmetry": 0.09}, "C4": {"Vzz_1e21_V_per_m2": 3.85, "asymmetry": 0.52}, "C5": {"Vzz_1e21_V_per_m2": 3.78, "asymmetry": 0.56}, "C6": {"Vzz_1e21_V_per_m2": -3.76, "asymmetry": 0.62}, "C7": {"Vzz_1e21_V_per_m2": 1.7, "asymmetry": 0.11}, "C8": {"Vzz_1e21_V_per_m2": 1.9, "asymmetry": 0.3}, "C9": {"Vzz_1e21_V_per_m2": -3.47, "asymmetry": 0.09}, "C10": {"Vzz_1e21_V_per_m2": 3.16, "asymmetry": 0.01}, "C11": {"Vzz_1e21_V_per_m2": 1.95, "asymmetry": 0.29}, "H1": {"Vzz_1e21_V_per_m2": 2.71, "asymmetry": 0.09, "isotope": "2H", "quadrupole_coupling_size_MHz": 0.187, "highest_NQR_line_MHz": 0.145}, "H2": {"Vzz_1e21_V_per_m2": 2.89, "asymmetry": 0.09, "isotope": "2H", "quadrupole_coupling_size_MHz": 0.2, "highest_NQR_line_MHz": 0.154}, "H3": {"Vzz_1e21_V_per_m2": 2.91, "asymmetry": 0.07, "isotope": "2H", "quadrupole_coupling_size_MHz": 0.201, "highest_NQR_line_MHz": 0.154}, "H4": {"Vzz_1e21_V_per_m2": 2.66, "asymmetry": 0.08, "isotope": "2H", "quadrupole_coupling_size_MHz": 0.184, "highest_NQR_line_MHz": 0.142}, "H5": {"Vzz_1e21_V_per_m2": 2.74, "asymmetry": 0.06, "isotope": "2H", "quadrupole_coupling_size_MHz": 0.189, "highest_NQR_line_MHz": 0.145}, "H6": {"Vzz_1e21_V_per_m2": 2.73, "asymmetry": 0.05, "isotope": "2H", "quadrupole_coupling_size_MHz": 0.188, "highest_NQR_line_MHz": 0.144}, "H7": {"Vzz_1e21_V_per_m2": 2.84, "asymmetry": 0.08, "isotope": "2H", "quadrupole_coupling_size_MHz": 0.196, "highest_NQR_line_MHz": 0.151}, "H8": {"Vzz_1e21_V_per_m2": 2.88, "asymmetry": 0.08, "isotope": "2H", "quadrupole_coupling_size_MHz": 0.199, "highest_NQR_line_MHz": 0.153}, "H9": {"Vzz_1e21_V_per_m2": 2.75, "asymmetry": 0.07, "isotope": "2H", "quadrupole_coupling_size_MHz": 0.19, "highest_NQR_line_MHz": 0.146}, "H10": {"Vzz_1e21_V_per_m2": 2.91, "asymmetry": 0.05, "isotope": "2H", "quadrupole_coupling_size_MHz": 0.201, "highest_NQR_line_MHz": 0.153}, "O1": {"Vzz_1e21_V_per_m2": 17.0, "asymmetry": 0.69, "isotope": "17O", "quadrupole_coupling_size_MHz": 10.5, "highest_NQR_line_MHz": 2.93}, "O2": {"Vzz_1e21_V_per_m2": 17.0, "asymmetry": 0.73, "isotope": "17O", "quadrupole_coupling_size_MHz": 10.6, "highest_NQR_line_MHz": 2.92}, "N1": {"Vzz_1e21_V_per_m2": -8.75, "asymmetry": 0.08, "Vzz_axis": "at 59° to its shortest bond (to C)", "isotope": "14N", "quadrupole_coupling_size_MHz": 4.33, "highest_NQR_line_MHz": 3.33}, "N2": {"Vzz_1e21_V_per_m2": -8.9, "asymmetry": 0.06, "Vzz_axis": "at 59° to its shortest bond (to C)", "isotope": "14N", "quadrupole_coupling_size_MHz": 4.4, "highest_NQR_line_MHz": 3.37}}}, "structure": {"cell": {"a": 8.408, "b": 18.766, "c": 6.94, "beta": 121.6}, "sites": [["C", "4a", 0, 0.0278, 0], ["C", "4a", -0.0133, 0.2083, 0.3874], ["C", "4a", 0.147, 0.4785, 0.3865], ["C", "4a", 0.2524, 0.4605, 0.9226], ["C", "4a", 0.2359, 0.4142, 0.4102], ["C", "4a", 0.2732, 0.0933, 0.1162], ["C", "4a", 0.3081, 0.1246, 0.9621], ["C", "4a", 0.3326, 0.123, 0.3265], ["C", "4a", 0.4021, 0.1899, 0.0177], ["C", "4a", 0.4263, 0.1877, 0.3785], ["C", "4a", 0.4607, 0.222, 0.226], ["H", "4a", -0.0192, 0.1922, 0.2333], ["H", "4a", 0.0307, 0.2269, 0.7706], ["H", "4a", 0.0034, 0.4812, 0.3426], ["H", "4a", 0.1297, 0.2034, 0.5307], ["H", "4a", 0.1923, 0.4078, 0.9057], ["H", "4a", 0.1635, 0.3638, 0.384], ["H", "4a", 0.2547, 0.1006, 0.7973], ["H", "4a", 0.302, 0.0964, 0.442], ["H", "4a", 0.3943, 0.3253, 0.9143], ["H", "4a", 0.4729, 0.2123, 0.5406], ["O", "4a", 0.1814, 0.0278, 0.0597], ["O", "4a", 0.4262, 0.219, 0.8557], ["N", "4a", 0.4306, 0.4627, 0.9804], ["N", "4a", 0.4137, 0.4102, 0.4662]], "relaxed_in": "r²SCAN+rVV10", "starting_structure": "a measured one from the Crystallography Open Database"}, "ground_state": {"method": "r²SCAN+rVV10", "program": "dft", "energy_above_hull_meV_per_atom": 258, "magnetic_order": "none"}, "notes_on_the_results": {"notes": ["By Löwdin's projections, N1's p orbital along the axis of Vzz holds 1.61 electrons, and the two across it 1.16 each on average; N2's p orbital along the axis of Vzz holds 1.61 electrons, and the two across it 1.17 each on average. These counts move charge from anions to cations, so they compare only between sites with like neighbours, and to about 0.03 electron. In our tests such counts followed large changes of a gradient, but not always those of about 10%.", "The remaining notes are on the crystal's structure and ground state.", "Its volume ends 7% smaller than in the measured structure from which it began. The calculation leaves out thermal and zero-point expansion."]}, "run_times": {"this_property": ["r²SCAN+rVV10 single point with electric field gradients (50 atoms, 90 k-points): 27 s on 16 vCPUs (Intel Xeon).", "r²SCAN+rVV10 single point (50 atoms, 90 k-points): 44 s on 16 vCPUs (Intel Xeon).", "Together these used 19 vCPU-minutes."]}}